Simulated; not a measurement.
{"formula": "Hf2FeSi2", "space_group": "P4/mbm", "property": "optical response and colour of a metal", "method": {"name": "r²SCAN", "program": "dft", "known_error": "In our tests on 21 metals, its reflectance near 633 nm missed the measured one by 4 percentage points in the median, but by 19 to 28 in copper, TiN and AuAl₂, and in an earlier test by 38 in VN."}, "notes": ["The spectrum is that of independent particles, without local fields or spin–orbit coupling. The free electrons' damping isn't calculated, but taken as 0.1 eV. The transitions between bands are smeared by 0.1 eV, and their lifetimes, which would smooth peaks and dips, are left out.", "A reflectance is a flat surface's at normal incidence, and the colour is that of its mirror reflection in daylight. They and ε are means over polarisations. The film is free-standing and has that mean ε, and the sunlight is AM1.5G. The sphere is far smaller than the wavelength, and a value for a range is a mean over photon energy.", "These are the figures of the magnetic order that is given, and can change much with that order. The plasma energy and colour can be far off if the moments are false.", "The lowest plasmon is taken as the first energy at which ε₁ rises through zero with an ε₂ under 2, or under 5 if that zero is sharp. The strongest peak of energy loss can lie far higher. Over 8 eV ε₁ often grazes zero, so the plasmon can be many eV wide, and another zero could have counted. Its energy hasn't been tested against measurement.", "The remaining notes are on the crystal's structure and ground state.", "r²SCAN puts the magnetic metals Cr, Fe and Co too low in energy beside many of their compounds, so one that has been made can seem unstable, most of all where that element is among its competing phases.", "r²SCAN can give a metal moments that are too large, or that the real one lacks, and can choose the wrong order."], "structure": {"cell": {"a": 6.349, "c": 3.93}, "sites": [["Hf", "4g", 0.1741, 0.6741, 0], ["Fe", "2b", 0, 0, 0.5], ["Si", "4h", 0.3686, 0.8686, 0.5]], "relaxed_in": "r²SCAN", "starting_structure": "a calculated one from the Alexandria database"}, "values": {"unscreened_plasma_energy_of_free_electrons_eV": 3.1, "polarisation_of_plasmon_and_onset": "none, as they are those of the mean ε", "lowest_plasmon_eV": 19.02, "interband_onset_eV": null, "reflectance_percent": {"450 nm": 44, "550 nm": 47, "633 nm": 49, "650 nm": 49}, "permittivity_at_633_nm": {"ε1": 5.6, "ε2": 19}, "interband_ε2": {"0.5 eV": 47, "0.75 eV": 34, "1 eV": 25, "1.25 eV": 24, "1.5 eV": 21, "2 eV": 19, "3 eV": 14, "5 eV": 12}, "colour_CIELAB": {"L*": 74, "a*": 1, "b*": 3, "C*": 3}, "sunlight_absorbed_by_an_opaque_piece_percent": 49, "daylight_through_a_10_nm_film_percent": 26, "width_of_hyperbolic_range_eV": 0.0, "absorption_of_a_small_sphere_in_water_um2_per_um3": {"400 to 700 nm": 13, "700 to 1350 nm": 5.5}, "mean_interband_ε2_from_800_to_2500_nm": 29}, "ground_state": {"method": "r²SCAN", "program": "dft", "energy_above_hull_meV_per_atom": 49, "magnetic_order": "antiferromagnetic"}, "notes_on_the_results": {"notes": ["The mean ε₁ first rises through zero at 0.86 eV, but with an ε₂ of 30 that is too damped to count as a plasmon. The lowest zero that is sharp, or has little loss, is the plasmon at 19.02 eV.", "The mean ε₂ of the transitions between bands is already over 1 at 0.3 eV, the lowest energy that is looked at, so no onset is given. A clear window, in which it stays under 1 just above the plasmon, is looked for only where the plasmon lies under 5 eV.", "At 633 nm, depending on the polarisation, it reflects 51% across c and 45% along c, a contrast of 6 points.", "The absorption of a small sphere of it in water has no strong, clear peak between 0.5 and 5 eV, but rises to 41 μm² per μm³ by 5 eV. The sphere's plasmon needs ε₁ near −3.5 and a small ε₂.", "From 4.83 eV to 5.65 eV, ε₁ is negative for one polarisation and positive for another, and that is the widest of several such stretches. But to count as hyperbolic it has to be larger in size than ε₂ in both, and no such range is 0.05 eV wide. Within that stretch it comes nearest at 5.20 eV, where ε is −0.98 + 10i across c and 2.0 + 13i along c.", "The remaining notes are on the crystal's structure and ground state.", "Another structure of this formula, one from Alexandria in space group C2/m, lies 41 meV per atom below the crystal."]}, "run_times": {"this_property": ["r²SCAN single point with independent-particle optics (10 atoms, 576 k-points, 288-point k-mesh for the optics, 155 bands, k·p interpolation between the k-points, spin-polarised): 2.1 min on 16 vCPUs (Intel Xeon)."]}}